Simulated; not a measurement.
{"material": "amorphous LaTaO₄ on Si", "family": "amorphous insulators on silicon, germanium and other cubic channels", "design": {"channel": "Si", "host": "La", "guest": "Ta", "share": 0.5, "nitrogen": 0}, "what": "one periodic stack of amorphous LaTaO₄ and Si(001), with two interfaces", "formula": "La17Ta17O84Si88", "method": "A stack is periodic, with two abrupt interfaces on Si(001), and has no native oxide, interlayer, hydrogen or fixed charge. The insulator has just enough extra anions to take the electrons of the faces' cut bonds. The insulator was melted and quenched between the faces by the learned potential PET-MAD, with every mass set to 25 u, under restraints that keep the channel whole, its back bonds free of anions, the anions apart and the film unpolarised. Then r²SCAN relaxed it for up to about eight steps at one k-point, with the channel's inner planes held, and lined up the two sides by the potentials at their atoms. The insulator's edges are medians over 6 cells of the glass alone, which PET-MAD quenched and r²SCAN relaxed. They are from PBE0 with 1/ε∞ of exact exchange, in one snapshot of PET-MAD's zero-point and 300 K vibrations. The channel's edges are HSE06's at r²SCAN's lattice, with the valence edge raised as spin–orbit coupling raises r²SCAN's. The code is our DFT code, but for the channel's lattice and spin–orbit shift and the glass's ε∞, which are VASP's.", "check_against_measurements": {"summary": "This method failed its check, against internal photoemission from one group on 12 channels and photoemission from seven groups on silicon. Between channels, a change in the insulator's conduction edge over the channel's valence edge was 0.68 eV off (root mean square), where 0.5 was allowed and predicting no change gives 0.70. A change of insulator was 0.69 eV off for electrons, against 0.64, and 0.87 for holes, against 0.92. Without silica, both were about twice as far off as predicting no change. Against internal photoemission, the conduction edges of insulators other than silica lay 0.5 eV too low on silicon, on average, and 0.5 eV too high on germanium. Barriers for holes were 0.7 eV too high on average, and Al₂O₃'s and HfO₂'s on silicon 0.9 to 2.3 eV too high. Nine of the alloy channels weren't compared, SiGe among them. The channel's gap, which the barrier for electrons subtracts, is unchecked, as are the density, the permittivity and the bonds.", "properties": {}}, "caveats": ["The potential feels no long-range field, and it sets where the ions near the interface end up, and so the interface's dipole. Melting eight pairs again in r²SCAN moved their mean barriers by up to 0.7 eV, and the standard errors leave that out.", "A stack has a gap if r²SCAN gives it over 0.3 eV at its one k-point. The others are averaged in, and the mean is unsound if they are the majority.", "By our own rule, a cell is partly crystallised if its cations' strongest Bragg peak is over half a perfect crystal's. Glassy ones have 0.15 to 0.4 of it, and some lie between.", "The hybrid's gaps of these glasses can miss those of real films by about 2 eV either way. Silica's is 9.9 eV against a measured 8.9 (Afanas'ev and Stesmans, 2000)."], "against_photoemission": "This very pair wasn't compared. In the check's AlLaO₃ on Si, the insulator's conduction edge over the channel's valence edge is within 0.1 eV of one group's measured value, and the barrier for holes is 0.36 eV above what follows from that group's gap of the insulator. In the check's LaLuO₃ on Si, the insulator's conduction edge over the channel's valence edge is 0.12 eV below one group's measured value, and the barrier for holes is 0.21 eV above what follows from that group's gap of the insulator. In the check's LaScO₃ on Si, the insulator's conduction edge over the channel's valence edge is 0.18 eV below one group's measured value, and the barrier for holes is within 0.1 eV of what follows from that group's gap of the insulator. In the check's Ta₂O₅ on Si, the barrier for holes is 0.53 eV above one group's measured value. This design may miss by another amount.", "this_stack": {"electron_barrier_ev": 1.434, "hole_barrier_ev": 3.249, "r2scan_gap_at_one_k_point_ev": 1.223}, "mean_of_all_stacks": {"electron_barrier_ev": 1.59, "hole_barrier_ev": 3.091, "percent_with_a_gap": 90.0}, "partly_crystallised": false, "strongest_bragg_peak_of_the_cations": 0.304, "mean_atom_of_the_channel_faces": {"bonds_to_insulator_anions": 2.0, "bonds_to_insulator_cations": 0.0, "bonds_along_the_face": 0.0, "share_with_under_four_bonds": 0.0}, "largest_force_left_ev_angstrom": 0.227, "quench_ps": 13.8, "structure_from_learned_potential": {"lattice_angstrom": [[10.88, 0.0, 0.0], [0.0, 10.88, 0.0], [0.0, 0.0, 30.808]], "sites_fractional": [["Si", 0.0276, 0.0156, 0.4407], ["Si", 0.2166, 0.2326, 0.4342], ["Si", 0.0193, 0.5129, 0.4426], ["Si", 0.235, 0.7146, 0.4475], ["Si", 0.5162, 0.0068, 0.446], ["Si", 0.7149, 0.2309, 0.4408], ["Si", 0.5256, 0.5161, 0.4455], ["Si", 0.726, 0.7346, 0.4422], ["Si", 0.1155, 0.3774, 0.393], ["Si", 0.3743, 0.1193, 0.4003], ["Si", 0.1339, 0.8669, 0.4006], ["Si", 0.3771, 0.6178, 0.4005], ["Si", 0.6204, 0.3756, 0.3963], ["Si", 0.8708, 0.1213, 0.4014], ["Si", 0.6209, 0.8735, 0.3972], ["Si", 0.8742, 0.6249, 0.4007], ["Si", 0.991, 0.2458, 0.3531], ["Si", 0.2512, 0.9962, 0.3544], ["Si", 0.9992, 0.7502, 0.3553], ["Si", 0.2522, 0.4994, 0.3531], ["Si", 0.4945, 0.2481, 0.3538], ["Si", 0.7495, 0.9983, 0.3542], ["Si", 0.4947, 0.748, 0.3541], ["Si", 0.7521, 0.5002, 0.3541], ["Si", 0.125, 0.125, 0.309], ["Si", 0.375, 0.375, 0.309], ["Si", 0.125, 0.625, 0.309], ["Si", 0.375, 0.875, 0.309], ["Si", 0.625, 0.125, 0.309], ["Si", 0.875, 0.375, 0.309], ["Si", 0.625, 0.625, 0.309], ["Si", 0.875, 0.875, 0.309], ["Si", 0.0, 0.0, 0.2649], ["Si", 0.25, 0.25, 0.2649], ["Si", 0.0, 0.5, 0.2649], ["Si", 0.25, 0.75, 0.2649], ["Si", 0.5, 0.0, 0.2649], ["Si", 0.75, 0.25, 0.2649], ["Si", 0.5, 0.5, 0.2649], ["Si", 0.75, 0.75, 0.2649], ["Si", 0.125, 0.375, 0.2207], ["Si", 0.375, 0.125, 0.2207], ["Si", 0.125, 0.875, 0.2207], ["Si", 0.375, 0.625, 0.2207], ["Si", 0.625, 0.375, 0.2207], ["Si", 0.875, 0.125, 0.2207], ["Si", 0.625, 0.875, 0.2207], ["Si", 0.875, 0.625, 0.2207], ["Si", 0.0, 0.25, 0.1766], ["Si", 0.25, 0.0, 0.1766], ["Si", 0.0, 0.75, 0.1766], ["Si", 0.25, 0.5, 0.1766], ["Si", 0.5, 0.25, 0.1766], ["Si", 0.75, 0.0, 0.1766], ["Si", 0.5, 0.75, 0.1766], ["Si", 0.75, 0.5, 0.1766], ["Si", 0.125, 0.125, 0.1324], ["Si", 0.375, 0.375, 0.1324], ["Si", 0.125, 0.625, 0.1324], ["Si", 0.375, 0.875, 0.1324], ["Si", 0.625, 0.125, 0.1324], ["Si", 0.875, 0.375, 0.1324], ["Si", 0.625, 0.625, 0.1324], ["Si", 0.875, 0.875, 0.1324], ["Si", 0.0005, 0.9952, 0.0881], ["Si", 0.2513, 0.2523, 0.0881], ["Si", 0.0005, 0.4956, 0.0859], ["Si", 0.2521, 0.7519, 0.089], ["Si", 0.5026, 0.9932, 0.0888], ["Si", 0.7514, 0.2511, 0.0893], ["Si", 0.4986, 0.4991, 0.0881], ["Si", 0.7578, 0.7444, 0.0869], ["Si", 0.1321, 0.376, 0.0406], ["Si", 0.3734, 0.1174, 0.0471], ["Si", 0.1278, 0.8702, 0.0435], ["Si", 0.3794, 0.6328, 0.0447], ["Si", 0.6264, 0.3734, 0.045], ["Si", 0.8753, 0.1251, 0.0463], ["Si", 0.6337, 0.8726, 0.0443], ["Si", 0.8725, 0.6128, 0.0388], ["Si", 0.0194, 0.2241, 0.0023], ["Si", 0.2313, 0.019, 0.0004], ["Si", 0.0233, 0.7245, 0.0003], ["Si", 0.238, 0.5336, 0.9998], ["Si", 0.5183, 0.2236, 0.0068], ["Si", 0.7318, 0.0228, 0.0013], ["Si", 0.5294, 0.7313, 0.0004], ["Si", 0.7212, 0.5038, 0.9933], ["O", 0.1953, 0.4747, 0.8769], ["La", 0.1746, 0.0895, 0.8903], ["O", 0.3845, 0.4654, 0.7768], ["O", 0.956, 0.7376, 0.6427], ["O", 0.4778, 0.4575, 0.4914], ["O", 0.8082, 0.8972, 0.5757], ["O", 0.4808, 0.2022, 0.8046], ["O", 0.7864, 0.9712, 0.955], ["O", 0.8938, 0.2358, 0.6696], ["O", 0.5113, 0.5259, 0.7033], ["O", 0.3394, 0.356, 0.5612], ["O", 0.6254, 0.1455, 0.8873], ["Ta", 0.6677, 0.7686, 0.8247], ["Ta", 0.3341, 0.3472, 0.9231], ["O", 0.3131, 0.0169, 0.7423], ["O", 0.1547, 0.7741, 0.5824], ["O", 0.7715, 0.8427, 0.8762], ["O", 0.7457, 0.4355, 0.9481], ["La", 0.2924, 0.901, 0.5488], ["La", 0.5063, 0.6294, 0.8994], ["O", 0.1135, 0.1101, 0.9901], ["La", 0.8705, 0.3571, 0.5405], ["O", 0.7825, 0.8716, 0.7046], ["Ta", 0.7466, 0.2631, 0.6965], ["O", 0.4435, 0.2876, 0.9671], ["O", 0.3225, 0.9716, 0.8613], ["Ta", 0.659, 0.9705, 0.7237], ["Ta", 0.4922, 0.5913, 0.7629], ["La", 0.6246, 0.8224, 0.5413], ["O", 0.1614, 0.5218, 0.5966], ["O", 0.2947, 0.4023, 0.6843], ["O", 0.6219, 0.6298, 0.4574], ["La", 0.9105, 0.948, 0.6469], ["O", 0.5483, 0.8465, 0.861], ["O", 0.3002, 0.7075, 0.894], ["O", 0.6793, 0.355, 0.8474], ["O", 0.9666, 0.7908, 0.9573], ["O", 0.6695, 0.6267, 0.769], ["O", 0.1946, 0.2437, 0.8315], ["Ta", 0.9151, 0.9913, 0.5414], ["O", 0.9438, 0.3261, 0.8465], ["O", 0.2932, 0.1154, 0.5423], ["O", 0.6574, 0.3732, 0.658], ["O", 0.4968, 0.261, 0.7115], ["La", 0.8045, 0.4799, 0.8079], ["O", 0.7902, 0.3905, 0.7347], ["O", 0.6018, 0.8909, 0.7739], ["O", 0.2942, 0.7407, 0.4953], ["O", 0.6943, 0.6234, 0.8557], ["O", 0.9943, 0.9521, 0.4877], ["La", 0.8122, 0.2595, 0.9074], ["La", 0.3177, 0.257, 0.7595], ["O", 0.8367, 0.1365, 0.5368], ["La", 0.3674, 0.5716, 0.55], ["O", 0.462, 0.234, 0.6262], ["O", 0.4292, 0.7626, 0.5815], ["La", 0.465, 0.7153, 0.6578], ["Ta", 0.1599, 0.6509, 0.8701], ["O", 0.3905, 0.7122, 0.7384], ["O", 0.1851, 0.2766, 0.9285], ["O", 0.2009, 0.6841, 0.8127], ["O", 0.9724, 0.4443, 0.4853], ["Ta", 0.8938, 0.8895, 0.9123], ["O", 0.0734, 0.2808, 0.5679], ["La", 0.8456, 0.6129, 0.6912], ["Ta", 0.6698, 0.5114, 0.6046], ["O", 0.1284, 0.6267, 0.9818], ["La", 0.3513, 0.8652, 0.8029], ["La", 0.4818, 0.9845, 0.9141], ["O", 0.243, 0.6934, 0.6652], ["Ta", 0.4625, 0.38, 0.6688], ["Ta", 0.1136, 0.6652, 0.6261], ["O", 0.6176, 0.6147, 0.9824], ["O", 0.0482, 0.5296, 0.6753], ["O", 0.4767, 0.5051, 0.6185], ["O", 0.7262, 0.3068, 0.4859], ["O", 0.6734, 0.0995, 0.6615], ["O", 0.0963, 0.8861, 0.7889], ["O", 0.8418, 0.4903, 0.6076], ["O", 0.9955, 0.6605, 0.7504], ["O", 0.4796, 0.9474, 0.4925], ["Ta", 0.0987, 0.3851, 0.832], ["O", 0.1258, 0.6132, 0.4566], ["O", 0.3188, 0.5001, 0.9563], ["Ta", 0.2313, 0.0231, 0.6895], ["O", 0.5457, 0.0181, 0.5821], ["O", 0.0311, 0.7791, 0.8732], ["O", 0.6186, 0.1205, 0.9856], ["O", 0.4526, 0.4178, 0.8802], ["O", 0.763, 0.8098, 0.4855], ["O", 0.6102, 0.1258, 0.4583], ["O", 0.2533, 0.3094, 0.4787], ["Ta", 0.0025, 0.7557, 0.8019], ["O", 0.4899, 0.7913, 0.9545], ["O", 0.0313, 0.0142, 0.583], ["O", 0.3388, 0.0034, 0.6409], ["O", 0.0058, 0.5665, 0.8339], ["O", 0.8351, 0.7958, 0.8009], ["O", 0.3896, 0.1965, 0.8916], ["O", 0.0923, 0.9311, 0.6844], ["O", 0.672, 0.647, 0.6473], ["O", 0.6597, 0.3588, 0.5691], ["O", 0.1824, 0.1835, 0.6909], ["La", 0.1928, 0.5791, 0.7317], ["O", 0.9476, 0.2651, 0.9598], ["Ta", 0.5322, 0.2623, 0.8563], ["Ta", 0.5128, 0.0723, 0.6361], ["Ta", 0.2199, 0.2632, 0.5369], ["O", 0.7257, 0.1254, 0.7399], ["O", 0.2888, 0.9927, 0.9531], ["O", 0.4847, 0.6751, 0.8182], ["O", 0.5282, 0.9321, 0.6834], ["La", 0.5392, 0.2568, 0.5269], ["O", 0.1214, 0.1288, 0.4557], ["La", 0.0911, 0.3468, 0.6447], ["O", 0.1218, 0.4053, 0.7725], ["O", 0.9597, 0.0345, 0.8931], ["O", 0.6303, 0.6112, 0.5575]]}, "structure_after_r2scan": {"lattice_angstrom": [[10.88, 0.0, 0.0], [0.0, 10.88, 0.0], [0.0, 0.0, 30.808]], "sites_fractional": [["Si", 0.0328, 0.0075, 0.4368], ["Si", 0.217, 0.2295, 0.4348], ["Si", 0.0219, 0.5099, 0.4433], ["Si", 0.2356, 0.7137, 0.4439], ["Si", 0.513, 0.013, 0.4425], ["Si", 0.7169, 0.2309, 0.44], ["Si", 0.5312, 0.5267, 0.4455], ["Si", 0.7325, 0.7459, 0.4441], ["Si", 0.1175, 0.3761, 0.3936], ["Si", 0.3739, 0.1238, 0.3982], ["Si", 0.1385, 0.8645, 0.3964], ["Si", 0.3813, 0.6191, 0.3994], ["Si", 0.6246, 0.3803, 0.3968], ["Si", 0.8727, 0.1196, 0.4015], ["Si", 0.6231, 0.8765, 0.3972], ["Si", 0.8768, 0.6276, 0.4028], ["Si", 0.9922, 0.2457, 0.3531], ["Si", 0.2532, 0.9983, 0.3525], ["Si", 0.9989, 0.7483, 0.3544], ["Si", 0.2533, 0.4992, 0.3531], ["Si", 0.498, 0.2526, 0.3535], ["Si", 0.7506, 0.9997, 0.3536], ["Si", 0.4977, 0.7498, 0.3536], ["Si", 0.7547, 0.504, 0.3544], ["Si", 0.125, 0.125, 0.309], ["Si", 0.375, 0.375, 0.309], ["Si", 0.125, 0.625, 0.309], ["Si", 0.375, 0.875, 0.309], ["Si", 0.625, 0.125, 0.309], ["Si", 0.875, 0.375, 0.309], ["Si", 0.625, 0.625, 0.309], ["Si", 0.875, 0.875, 0.309], ["Si", 0.0, 0.0, 0.2649], ["Si", 0.25, 0.25, 0.2649], ["Si", 0.0, 0.5, 0.2649], ["Si", 0.25, 0.75, 0.2649], ["Si", 0.5, 0.0, 0.2649], ["Si", 0.75, 0.25, 0.2649], ["Si", 0.5, 0.5, 0.2649], ["Si", 0.75, 0.75, 0.2649], ["Si", 0.125, 0.375, 0.2207], ["Si", 0.375, 0.125, 0.2207], ["Si", 0.125, 0.875, 0.2207], ["Si", 0.375, 0.625, 0.2207], ["Si", 0.625, 0.375, 0.2207], ["Si", 0.875, 0.125, 0.2207], ["Si", 0.625, 0.875, 0.2207], ["Si", 0.875, 0.625, 0.2207], ["Si", 0.0, 0.25, 0.1766], ["Si", 0.25, 0.0, 0.1766], ["Si", 0.0, 0.75, 0.1766], ["Si", 0.25, 0.5, 0.1766], ["Si", 0.5, 0.25, 0.1766], ["Si", 0.75, 0.0, 0.1766], ["Si", 0.5, 0.75, 0.1766], ["Si", 0.75, 0.5, 0.1766], ["Si", 0.125, 0.125, 0.1324], ["Si", 0.375, 0.375, 0.1324], ["Si", 0.125, 0.625, 0.1324], ["Si", 0.375, 0.875, 0.1324], ["Si", 0.625, 0.125, 0.1324], ["Si", 0.875, 0.375, 0.1324], ["Si", 0.625, 0.625, 0.1324], ["Si", 0.875, 0.875, 0.1324], ["Si", 0.9994, 0.9972, 0.0878], ["Si", 0.2496, 0.2542, 0.088], ["Si", 0.9997, 0.4982, 0.0854], ["Si", 0.2503, 0.754, 0.0884], ["Si", 0.5014, 0.9941, 0.089], ["Si", 0.7511, 0.2522, 0.0893], ["Si", 0.4977, 0.5009, 0.0881], ["Si", 0.7562, 0.7458, 0.0866], ["Si", 0.1326, 0.38, 0.0397], ["Si", 0.3719, 0.1182, 0.0476], ["Si", 0.1264, 0.8747, 0.0423], ["Si", 0.3801, 0.6364, 0.0442], ["Si", 0.6274, 0.3769, 0.0453], ["Si", 0.8759, 0.1287, 0.0455], ["Si", 0.6316, 0.8748, 0.0438], ["Si", 0.8713, 0.617, 0.0378], ["Si", 0.0196, 0.2295, 0.0013], ["Si", 0.2306, 0.0242, 0.9996], ["Si", 0.0212, 0.7304, 0.9987], ["Si", 0.2381, 0.5401, 0.9991], ["Si", 0.5181, 0.2259, 0.0089], ["Si", 0.7298, 0.0268, 0.0017], ["Si", 0.5288, 0.7345, 0.9988], ["Si", 0.7194, 0.507, 0.9927], ["O", 0.1968, 0.4973, 0.8687], ["La", 0.1726, 0.1045, 0.8896], ["O", 0.3867, 0.4854, 0.7759], ["O", 0.9506, 0.7419, 0.6375], ["O", 0.4741, 0.4678, 0.4899], ["O", 0.7787, 0.9008, 0.5729], ["O", 0.4776, 0.2116, 0.8039], ["O", 0.782, 0.9751, 0.955], ["O", 0.8728, 0.2582, 0.6673], ["O", 0.5148, 0.5525, 0.7011], ["O", 0.3345, 0.363, 0.5602], ["O", 0.6268, 0.1549, 0.8858], ["Ta", 0.6677, 0.789, 0.822], ["Ta", 0.3403, 0.3544, 0.9249], ["O", 0.3131, 0.032, 0.7413], ["O", 0.1609, 0.7279, 0.5749], ["O", 0.7704, 0.8563, 0.8746], ["O", 0.7447, 0.4387, 0.9475], ["La", 0.2379, 0.9003, 0.5426], ["La", 0.4969, 0.6408, 0.8955], ["O", 0.1164, 0.1183, 0.988], ["La", 0.8676, 0.3462, 0.5397], ["O", 0.7834, 0.8864, 0.6988], ["Ta", 0.7282, 0.287, 0.6982], ["O", 0.4407, 0.2923, 0.9699], ["O", 0.3195, 0.9874, 0.8604], ["Ta", 0.6605, 0.9872, 0.7182], ["Ta", 0.4908, 0.6115, 0.7601], ["La", 0.5909, 0.8406, 0.5404], ["O", 0.1382, 0.498, 0.6014], ["O", 0.3009, 0.4144, 0.6892], ["O", 0.6274, 0.6416, 0.4594], ["La", 0.905, 0.9477, 0.6356], ["O", 0.5493, 0.8765, 0.8562], ["O", 0.2958, 0.7214, 0.886], ["O", 0.6765, 0.3676, 0.8463], ["O", 0.9683, 0.794, 0.954], ["O", 0.6712, 0.6479, 0.7668], ["O", 0.1959, 0.2559, 0.8293], ["Ta", 0.8886, 0.9511, 0.5272], ["O", 0.9432, 0.3409, 0.8457], ["O", 0.2853, 0.1154, 0.5471], ["O", 0.6572, 0.4003, 0.6538], ["O", 0.5275, 0.2967, 0.7128], ["La", 0.8024, 0.4969, 0.8089], ["O", 0.7829, 0.4135, 0.7348], ["O", 0.6003, 0.9057, 0.7686], ["O", 0.2942, 0.7467, 0.4914], ["O", 0.6903, 0.6422, 0.8534], ["O", 0.012, 0.9261, 0.481], ["La", 0.8135, 0.268, 0.9059], ["La", 0.3176, 0.2746, 0.7582], ["O", 0.8486, 0.1104, 0.5228], ["La", 0.3618, 0.5837, 0.5492], ["O", 0.4491, 0.2481, 0.6312], ["O", 0.4095, 0.7878, 0.5796], ["La", 0.4561, 0.7312, 0.6548], ["Ta", 0.1526, 0.671, 0.8612], ["O", 0.3851, 0.7304, 0.7362], ["O", 0.185, 0.2966, 0.9246], ["O", 0.189, 0.7294, 0.8051], ["O", 0.9795, 0.4392, 0.4868], ["Ta", 0.8906, 0.9005, 0.9117], ["O", 0.0651, 0.2669, 0.5722], ["La", 0.8311, 0.6411, 0.6933], ["Ta", 0.666, 0.5247, 0.5999], ["O", 0.1274, 0.632, 0.982], ["La", 0.3716, 0.8929, 0.8011], ["La", 0.4808, 0.9964, 0.9142], ["O", 0.2341, 0.691, 0.6619], ["Ta", 0.4627, 0.4013, 0.6679], ["Ta", 0.1017, 0.6516, 0.6252], ["O", 0.6161, 0.6176, 0.9814], ["O", 0.0307, 0.5405, 0.6778], ["O", 0.4648, 0.5189, 0.6182], ["O", 0.7257, 0.3059, 0.4854], ["O", 0.6591, 0.1168, 0.6617], ["O", 0.0674, 0.9491, 0.7835], ["O", 0.8348, 0.508, 0.5935], ["O", 0.9974, 0.7081, 0.7453], ["O", 0.4716, 0.9566, 0.4888], ["Ta", 0.0985, 0.3978, 0.8293], ["O", 0.1293, 0.6112, 0.4557], ["O", 0.3197, 0.5121, 0.9546], ["Ta", 0.2249, 0.0357, 0.6892], ["O", 0.5453, 0.0504, 0.5781], ["O", 0.0245, 0.7997, 0.8665], ["O", 0.6163, 0.1241, 0.9856], ["O", 0.4519, 0.4259, 0.8808], ["O", 0.7731, 0.8286, 0.4877], ["O", 0.608, 0.1297, 0.4557], ["O", 0.2518, 0.2978, 0.4809], ["Ta", 0.0013, 0.8059, 0.7963], ["O", 0.4906, 0.7948, 0.9522], ["O", 0.0184, 0.955, 0.5679], ["O", 0.3327, 0.0171, 0.6414], ["O", 0.0092, 0.5772, 0.8277], ["O", 0.8295, 0.8255, 0.7976], ["O", 0.3925, 0.2052, 0.8924], ["O", 0.0857, 0.9487, 0.6773], ["O", 0.6702, 0.6615, 0.6425], ["O", 0.6485, 0.367, 0.5668], ["O", 0.1811, 0.1977, 0.6916], ["La", 0.1845, 0.5984, 0.7321], ["O", 0.9492, 0.269, 0.9582], ["Ta", 0.5324, 0.2711, 0.8554], ["Ta", 0.5039, 0.0851, 0.6336], ["Ta", 0.2131, 0.2632, 0.5402], ["O", 0.7261, 0.1399, 0.7378], ["O", 0.2878, 0.9997, 0.9519], ["O", 0.4869, 0.698, 0.8156], ["O", 0.5297, 0.9388, 0.6778], ["La", 0.5281, 0.265, 0.5241], ["O", 0.1243, 0.1201, 0.4533], ["La", 0.0686, 0.347, 0.6498], ["O", 0.1258, 0.4149, 0.7694], ["O", 0.9574, 0.0465, 0.8941], ["O", 0.598, 0.6239, 0.5555]]}, "definitions": "The barrier for holes is the channel's valence edge less the insulator's, and that for electrons is the insulator's conduction edge less the channel's. By our own rule, the glass's valence edge passes over one filled level for every 20 anions, which in oxides usually puts it 0.2 to 0.7 eV under the highest, and with nitrogen can put it further. Its conduction edge passes over up to as many empty levels that are spread over fewer than ten atoms.", "run_times": ["r²SCAN and HSE06 on the channel's crystal in our DFT code (8 atoms): 26 s on 16 vCPUs (Intel Xeon).", "melt, quench and vibrations of the glass with PET-MAD, 6 runs (96 atoms): 707 to 2,110 s each on 4 vCPUs (AMD EPYC, Intel Xeon).", "r²SCAN relaxation of the glass in our DFT code, 6 runs (96 atoms): 249 to 568 s each on 16 vCPUs (AMD EPYC).", "levels of the glass in our DFT code, once with HSE06 and twice with dielectric-dependent PBE0, 6 runs (96 atoms): 239 to 573 s each on 16 vCPUs (AMD EPYC, Intel Xeon).", "melt and quench of the insulator on the channel with PET-MAD, 10 runs (206 atoms): 487 to 2,419 s each on 16 vCPUs (AMD EPYC, Intel Xeon).", "r²SCAN relaxation of the stack in our DFT code, 10 runs (206 atoms): 146 to 783 s each on 16 vCPUs (AMD EPYC, Intel Xeon)."]}